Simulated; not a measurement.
{"formula": "Sr0.938Ni0.062O", "space_group": "Fm-3m", "property": "random alloy", "of": {"alloy": "Sr1-xNixO", "x": 0.062}, "method": {"name": "r²SCAN on a special quasirandom cell of 64 atoms, at 0 K and without the entropy of mixing; the gap is HSE06's without spin–orbit coupling, from that cell's highest filled level to its lowest empty one", "program": "The DFT code, and icet 4.0 for the arrangement", "known_error": "In our tests on 44 magnetic insulators of 3d metals, HSE06 missed the measured gap, mostly an edge of absorption, by 0.7 eV on average, and was usually too wide."}, "notes": ["The gap is that of one small arrangement, whose outermost levels may lie on a few atoms, so it can differ in a larger cell.", "In our tests two codes' mixing energies differed by up to 1.3 meV per atom, which here would be 0.04 eV in the interaction parameter.", "The cell's spins were started in the antiferromagnetic order that was found for NiO. No other start was tried, so a lower state may exist, and a real alloy's spins may be disordered. The mixing energy is taken from each end member's own lowest state, which for SrO has no moments.", "Without a U, r²SCAN's gap in a compound with moments on an open d shell can be several times too narrow, or missing.", "r²SCAN can choose the wrong magnetic order for an end member, or give one to a crystal that really has none.", "The cell holds only 2 Ni atoms, so it is a rough stand-in for a random alloy.", "The distances are means over each shared site's 6 nearest atoms."], "structure": {"cell": {"a": 5.139}, "sites": [[{"Sr": 0.938, "Ni": 0.062}, "4a", 0, 0, 0], ["O", "4b", 0.5, 0.5, 0.5]], "relaxed_in": "r²SCAN", "starting_structure": "one between the relaxed SrO and NiO, both begun in the structure of SrO, which is a measured one from the Crystallography Open Database"}, "values": {"band_gap_eV": 4.13, "mixing_energy_meV_per_atom": 44.1, "interaction_parameter_eV_per_shared_site": 1.505, "formation_energy_eV_per_atom": -2.818, "net_spin_moment_μB_per_atom": 0.0, "mean_sizes_of_spin_moments_in_atomic_spheres_μB": {"Ni": 1.51}, "density_g_per_cm3": 4.98, "volume_Å3_per_atom": 16.96, "volume_above_vegards_law_percent": 2.4, "mean_nearest_neighbour_distances_Å": {"Sr–O": 2.58, "Ni–O": 2.59}}, "ground_state": {"method": "r²SCAN", "program": "dft", "energy_above_hull_meV_per_atom": 49}, "notes_on_the_results": {"notes": ["Among measured and predicted phases the hull is of SrO (Fm-3m) and Sr2NiO3 (Immm), and lies 5 meV per atom below the end members in this structure, from which the mixing energy is taken.", "The structure is the supercell's average, in SrO's symmetry, and the atoms lie up to 0.87 Å from its sites. A learned potential took the relaxation's first steps, and DFT finished it.", "The formation energy is relative to fcc Sr (ferromagnetic in r²SCAN, unlike the real metal; the moments lower that metal by about 8 meV per Sr atom), ferromagnetic fcc Ni and O₂ molecules."]}, "run_times": {"this_property": ["The learned potential PET-MAD, first guess at the structure, which DFT may not use (2 atoms): 15 s on 4 vCPUs (Intel Xeon).", "r²SCAN single point, 2 runs (2 atoms): 3 s (7×7×7 k-mesh, spin-polarised) and 5 s (10×10×10 k-mesh) on 4 vCPUs (Intel Xeon).", "r²SCAN relaxation (2 atoms, 7×7×7 k-mesh, 5 steps): 3 s on 4 vCPUs (Intel Xeon 6975P-C).", "r²SCAN single point with band energies, 3 runs (2 atoms, 7×7×7 k-mesh): from 4 s (bands at 6 k-points) to 8 s (bands at 68 k-points) on 4 vCPUs (Intel Xeon), summing to 17 s.", "The learned potential PET-OMat, first guess at the structure, which DFT may not use (2 atoms): 7 s on 4 vCPUs (Intel Xeon).", "r²SCAN single point, 19 runs: from 4 s (2 atoms, 9×9×9 k-mesh, light settings) to 11 s (2 atoms, 18×18×18 k-mesh, spin-polarised) on 4 vCPUs (Intel Xeon), summing to 2.0 min.", "r²SCAN single point (64 atoms, 45 k-points, spin-polarised): 6.9 min on 16 vCPUs (Intel Xeon).", "r²SCAN relaxation, 6 runs (spin-polarised): from 4 s (4 atoms, 256 k-points, 2 steps) to 15 s (4 atoms, 432 k-points, 8 steps) on 4 vCPUs (Intel Xeon), summing to 57 s.", "r²SCAN relaxation (64 atoms, 12 k-points, spin-polarised, 7 steps): 2.5 min on 16 vCPUs (Intel Xeon).", "r²SCAN single point with band energies, 3 runs (4 atoms, 1,323 k-points, spin-polarised): from 11 s (bands at 37 k-points) to 14 s (bands at 156 k-points) on 4 vCPUs (Intel Xeon), summing to 36 s.", "r²SCAN single point with band energies, 2 runs (64 atoms, 45 k-points, spin-polarised): 6.2 min (bands at 15 k-points) and 8.3 min (bands at 37 k-points) on 16 vCPUs (Intel Xeon).", "The learned potential PET-OMat, relaxations of the shaken end members, with the choice of their supercell (64 atoms): 13 s on 4 vCPUs (Intel Xeon).", "icet and the learned potential PET-OMat, search for a special quasirandom structure, and its relaxation to start DFT from (64 atoms): 21 s on 4 vCPUs (Intel Xeon).", "HSE06 single point with band energies (64 atoms, 8 k-points, bands at 1 k-point, spin-polarised): 4.2 min on 32 vCPUs (Intel Xeon).", "Together these used 9.0 vCPU-hours.", "Its runs, timed or not, include those on its pure end members."]}}